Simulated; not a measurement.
{"formula": "GaAs", "space_group": "F-43m", "property": "the elastic constants, and the bulk, shear and Young's moduli", "method": {"name": "small strains, starting from the crystal as relaxed in optB86b-vdW", "program": "VASP 6.6.1", "run_in": "optB86b-vdW", "as_run": ["VASP strained the relaxed crystal, in optB86b-vdW."], "in_general": "The cell is strained slightly along each independent direction, its atoms are relaxed, and the elastic constants are read from the stresses, in the ground state's own method and magnetic order. The moduli are Hill's means for a dense polycrystal at 0 K. They say how a perfect crystal gives at first, and nothing of when it yields or breaks. Our DFT code, VASP or ABINIT gives the forces and stresses, and our own scripts fit the constants to them. Outside our DFT code they also relax the atoms, and they correct VASP's stress for its cutoff."}, "notes": ["VASP strained the relaxed crystal, in optB86b-vdW."], "values": {"bulk_modulus_in_GPa": 64, "shear_modulus_in_GPa": 42, "Young's_modulus_in_GPa": 103}, "structure": {"cell": {"a": 5.704}, "sites": [["Ga", "4a", 0, 0, 0], ["As", "4c", 0.25, 0.25, 0.25]], "relaxed_in": "optB86b-vdW", "starting_structure": "a measured one from the Crystallography Open Database"}, "notes_on_the_results": {"notes": ["Elastic constants in GPa (atoms relaxed under strains of about 1%): C₁₁ = 103, C₁₂ = 45.3, C₄₄ = 53.3.", "A polycrystal, by Hill's mean: bulk modulus 64.4 GPa, shear modulus 41.6 GPa, Young's modulus 103 GPa, Poisson's ratio 0.23."]}, "run_times": {"this_calculation": ["The learned potential PET-OMat, finite-difference Hessian to precondition DFT's relaxation, 2 runs (2 atoms): 9 to 10 s each on 4 vCPUs (AMD EPYC).", "VASP, optB86b-vdW relaxation in a fixed cell for the elastic constants, 2 runs (2 atoms, 20×20×20 k-mesh, 2 steps): 2.7 min each on 16 vCPUs (AMD EPYC).", "Together these used 88 vCPU-minutes."]}}